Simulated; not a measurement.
{"formula": "Cd2V2O7", "space_group": "C2/m", "property": "phonon spectrum", "method": {"name": "harmonic phonons by finite displacements in r²SCAN", "program": "The DFT code for the forces and phonopy 4.13 for the interpolation, with our own scripts for the force constants and sums", "known_error": "In our tests of r²SCAN on insulators without moments, the highest optical frequency at Γ, without any longitudinal shift, was typically 1.3% from the measured one (91 crystals) and the entropy at 298 K 1.2% (62), with nine in ten within about 6 and 4%, but one soft polar mode was 30% too low."}, "notes": ["The force constants are from frozen waves at 6 distinct wavevectors, on a superlattice that is at least 9 Å across.", "The LO–TO splitting is from Born charges and ε∞ found by perturbation theory with r²SCAN.", "The optical frequencies at Γ are without the shift of the longitudinal modes.", "The sums over the modes are given whether or not the crystal survives to each temperature, and leave out anharmonicity and thermal expansion.", "An instability between the calculated wavevectors could be missed, as could a weak one to a uniform strain.", "The Debye temperature is that of a Debye spectrum with the same mean frequency, and can lie far from the usual one, which rests on the sound waves.", "The dispersion's lines are in the reciprocal axes of the conventional cell, and run from Γ up to the wave that doubles the primitive cell. A point with * is interpolated, which is least sure for the lowest branches, and can make a real mode imaginary. At ζ = 0 the longitudinal modes have their shift for that direction. On a superlattice under 10 Å across, a low mode with * can be off by half or more, as one was in our test of HfVGe. Here the interpolation may well make the lowest modes too soft.", "Wavevectors q are in the reciprocal axes of the conventional cell. After ≡ comes the shortest equivalent one.", "The remaining notes are on the crystal's structure and ground state.", "In our tests on thirteen oxides of pentavalent V, the gap in r²SCAN was from 13% narrower than the measured one to 30% wider, and more often wider."], "caution": "Some of these results are doubtful; see the notes after them.", "values": {"has_imaginary_modes": false, "highest_frequency_cm-1": 996, "optical_frequencies_at_gamma_cm-1": [83, 100, 101, 112, 116, 129, 133, 159, 184, 228, 253, 269, 269, 290, 304, 322, 323, 341, 357, 370, 385, 449, 481, 702, 775, 802, 827, 855, 891, 930], "highest_longitudinal_frequency_at_gamma_cm-1": 996, "frequencies_at_zone_boundary_cm-1": {"q = (1/2, 1/2, 0)": [47, 67, 79, 83, 92, 112, 114, 125, 135, 142, 165, 169, 217, 232, 247, 278, 294, 323, 331, 331, 342, 368, 378, 406, 423, 470, 737, 800, 830, 859, 884, 888, 970], "q = (1, 0, 1/2) ≡ (0, 1, 1/2)": [47, 56, 72, 84, 89, 101, 110, 112, 127, 130, 168, 217, 218, 244, 260, 268, 289, 308, 326, 329, 350, 350, 383, 408, 411, 489, 725, 797, 815, 847, 891, 894, 939], "q = (1/2, 1/2, 1/2)": [65, 66, 76, 79, 92, 105, 119, 127, 145, 150, 152, 202, 207, 218, 236, 275, 295, 321, 325, 332, 343, 357, 402, 414, 415, 465, 753, 778, 807, 856, 890, 911, 948], "q = (0, 0, 1/2)": [67, 84, 84, 85, 87, 104, 135, 140, 152, 154, 161, 182, 196, 201, 211, 269, 287, 321, 325, 352, 355, 375, 380, 392, 422, 488, 742, 777, 798, 829, 874, 926, 972], "q = (1, 0, 0) ≡ (0, 1, 0)": [74, 75, 92, 98, 104, 110, 121, 126, 154, 168, 172, 173, 186, 192, 257, 278, 291, 317, 324, 331, 349, 364, 377, 388, 417, 490, 745, 776, 800, 847, 881, 926, 939]}, "dispersion_cm-1": {"(ζ, 0, 0)": {"ζ = 0": [0, 0, 0, 83, 101, 112, 112, 116, 129, 142, 159, 185, 228, 253, 269, 269, 304, 307, 323, 329, 341, 357, 370, 403, 449, 481, 772, 775, 827, 855, 872, 891, 983], "ζ = 1/2*": [55, 66, 70, 89, 94, 105, 119, 121, 129, 145, 153, 172, 221, 235, 242, 280, 288, 321, 328, 343, 350, 366, 379, 395, 427, 475, 764, 779, 814, 868, 883, 890, 972], "ζ = 1": [74, 75, 92, 98, 104, 110, 121, 126, 154, 168, 172, 173, 186, 192, 257, 278, 291, 317, 324, 331, 349, 364, 377, 388, 417, 490, 745, 776, 800, 847, 881, 926, 939]}, "(0, ζ, 0)": {"ζ = 0": [0, 0, 0, 83, 100, 112, 116, 123, 129, 133, 160, 184, 228, 269, 269, 275, 290, 304, 322, 323, 342, 357, 370, 385, 449, 481, 702, 802, 827, 855, 891, 925, 930], "ζ = 1/2*": [36, 51, 74, 87, 100, 114, 127, 128, 135, 144, 172, 173, 207, 238, 268, 276, 294, 312, 319, 327, 347, 357, 361, 396, 435, 485, 715, 793, 833, 837, 885, 927, 934], "ζ = 1": [74, 75, 92, 98, 104, 110, 121, 126, 154, 168, 172, 173, 186, 192, 257, 278, 291, 317, 324, 331, 349, 364, 377, 388, 417, 490, 745, 776, 800, 847, 881, 926, 939]}, "(0, 0, ζ)": {"ζ = 0": [0, 0, 0, 83, 100, 101, 112, 116, 129, 146, 159, 228, 229, 253, 269, 269, 291, 304, 323, 323, 341, 357, 370, 386, 449, 481, 707, 775, 827, 855, 891, 917, 966], "ζ = 1/4*": [48, 52, 78, 81, 88, 100, 120, 123, 141, 141, 162, 208, 217, 219, 251, 270, 288, 309, 329, 337, 355, 358, 380, 381, 439, 485, 719, 784, 807, 845, 882, 923, 969], "ζ = 1/2": [67, 84, 84, 85, 87, 104, 135, 140, 152, 154, 161, 182, 196, 201, 211, 269, 287, 321, 325, 352, 355, 375, 380, 392, 422, 488, 742, 777, 798, 829, 874, 926, 972]}}, "density_of_states": {"bin_width_cm-1": 50, "percent_of_modes": [2, 14, 14, 7, 8, 6, 12, 9, 4, 3, 0, 0, 0, 0, 2, 4, 4, 5, 3, 2]}, "mean_frequency_cm-1": 361, "mean_frequency_by_element_cm-1": {"Cd": 122, "V": 411, "O": 415}, "debye_temperature_of_the_mean_frequency_K": 692, "widest_gap_cm-1": 212, "branch_groups": [{"branches": 25, "range_cm-1": [0, 449], "kinetic_energy_percent": {"O": 61, "Cd": 24, "V": 15}}, {"branches": 1, "range_cm-1": [464, 490], "kinetic_energy_percent": {"V": 64, "O": 35}}, {"branches": 7, "range_cm-1": [702, 996], "kinetic_energy_percent": {"O": 76, "V": 24}}], "zero_point_energy_meV_per_atom": 67.1, "vibrational_free_energy_meV_per_atom": {"50 K": 67, "100 K": 64, "200 K": 52, "298 K": 32, "600 K": -64, "1000 K": -247}, "vibrational_entropy_J_per_K_mol_atoms": {"50 K": 2.4, "100 K": 7.1, "200 K": 16.0, "298 K": 22.9, "600 K": 37.7, "1000 K": 49.7}, "isochoric_heat_capacity_J_per_K_mol_atoms": {"50 K": 4.5, "100 K": 9.7, "200 K": 15.8, "298 K": 18.9, "600 K": 22.8, "1000 K": 24.1}, "isochoric_specific_heat_at_298_K_J_per_g_K": 0.475, "mean_on_site_force_constant_N_per_m": {"Cd": 128, "V": 755, "O": 234}, "rms_displacement_along_one_axis_at_298_K_Å": null, "rms_displacement_along_one_axis_at_0_K_Å": null, "rms_displacement_by_axis_at_298_K_Å": null}, "measured": ["The measured heat capacity is 20.3 J/(K·mol of atoms), at 320 K, by differential scanning calorimetry (Denisova et al., Physics of the Solid State, 2017).", "A measured heat capacity is at constant pressure, and so tends to lie above one at constant volume. It also includes any share of the spins and of the conduction electrons.", "Measured: heat capacity 223 J/(mol K) (320 K, differential scanning calorimetry)."], "structure": {"cell": {"a": 7.049, "b": 9.028, "c": 4.991, "beta": 103.09}, "sites": [["Cd", "4g", 0, 0.3059, 0], ["V", "4i", 0.2267, 0, 0.4083], ["O", "2c", 0, 0, 0.5], ["O", "4i", 0.3949, 0, 0.7113], ["O", "8j", 0.2376, 0.1552, 0.2203]], "relaxed_in": "r²SCAN", "starting_structure": "a calculated one from the Materials Project"}, "ground_state": {"method": "r²SCAN", "program": "dft", "energy_above_hull_meV_per_atom": 0, "magnetic_order": "none"}, "notes_on_the_results": {"notes": ["No mode is imaginary at the wavevectors that were calculated. Between them the interpolation dips to 18i cm⁻¹ in a few modes, which is probably its own error. Calculated directly at q = (0, 1/3, 1/6), where it gave 16i, the lowest mode is 32 cm⁻¹.", "The zone's boundary is listed only where a wave doubles the cell. The softest mode there has 67% of its kinetic energy on Cd, 18% on O and 14% on V.", "The displacements are unsettled and may be far off, and the sums at 50 to 200 K are less sure than the rest, since they rest on the longest waves, which the interpolation makes too soft."]}, "run_times": {"this_property": ["r²SCAN single point, 24 runs (11 atoms): from 16 s to 24 s (both of those: 96 k-points) on 4 vCPUs (AMD EPYC), summing to 8.3 min.", "r²SCAN single point, 84 runs: from 9 s (22 atoms, 48 k-points) to 1.9 min (66 atoms, 24 k-points) on 16 vCPUs (AMD EPYC), summing to 39 min.", "r²SCAN DFPT permittivity and Born charges with their ground state (11 atoms, 60 k-points, further k-points of its own for the field's response): 30 s on 4 vCPUs (AMD EPYC).", "phonopy, phonon spectrum and thermal properties from given force constants (11 atoms): 4 s on 4 vCPUs (AMD EPYC).", "phonopy, phonon density of states from given force constants (11 atoms): 2 s on 4 vCPUs (AMD EPYC).", "phonopy, phonon dispersion from given force constants (11 atoms): 1 s on 4 vCPUs (AMD EPYC).", "Together these used 11 vCPU-hours."]}}